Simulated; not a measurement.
{"formula": "CrSe2", "space_group": "R3m", "property": "altermagnetism and spin splitting", "method": {"name": "r²SCAN+rVV10", "program": "dft", "known_error": "Its classing of a given order agreed with a second analysis for all 137 antiferromagnets in our tests, so it is as sure as the calculated order and structure."}, "notes": ["These values belong to the calculated collinear order, which may well not be the real one, and another order would have others.", "The remaining notes are on the crystal's structure and ground state.", "Without a U, the gap in r²SCAN+rVV10 of a compound with moments on an open d shell can be several times too narrow.", "r²SCAN+rVV10 can choose the wrong magnetic order, or give one to a crystal that really has none."], "caution": "The crystal's structure or ground state is in some doubt; see the notes after the results.", "structure": {"cell": {"a": 3.302, "c": 19.253}, "sites": [["Cr", "3a", 0, 0, 0], ["Se", "3a", 0, 0, 0.252], ["Se", "3a", 0, 0, 0.4148]], "relaxed_in": "r²SCAN+rVV10", "starting_structure": "a guess, made by putting other elements into another crystal's structure, and relaxing or resizing it with learned potentials"}, "values": {"is_altermagnet": false, "largest_spin_moment_within_a_sphere_μB": 2.16}, "ground_state": {"method": "r²SCAN+rVV10", "program": "dft", "energy_above_hull_meV_per_atom": 151, "magnetic_order": "antiferromagnetic", "kind_of_order_is_decided_in_this_method": false}, "notes_on_the_results": {"notes": ["In the calculated order, spins are opposed in 2/3 of the Cr–Cr pairs at 3.30 Å. The real crystal's pattern can be another.", "It isn't an altermagnet, since a translation takes one spin's atoms to the other's, which makes the two spins' bands the same at every k-point. None of the orders that were searched is one.", "The remaining notes are on the crystal's structure and ground state.", "Another structure of this formula, one from the Materials Project in space group P-3m1, lies 107 meV per atom below the crystal.", "The magnetic order is undecided, since the states that were compared may fill their orbitals differently.", "In its magnetic order, a distortion strains the crystal by up to 0.8% and shifts atoms by up to 0.01 Å, which is averaged out in the structure that is given."]}}